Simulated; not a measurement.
{"formula": "SrCuF4", "space_group": "Cmc2_1", "property": "magnetic ordering temperature, exchange couplings and magnons", "method": {"name": "r²SCAN+U (U = 3 eV on Cu) fit to collinear orders' energies, with a classical Monte Carlo", "program": "The DFT code and UppASD 6.0.2", "known_error": "Our tests had too few crystals with such spins to give its error."}, "notes": ["The couplings are from the energies of collinear orders, with the relaxed crystal held. 16 runs were made, in cells of up to 24 atoms. The k-meshes have 30 to 60 points.", "The Curie–Weiss temperature is much rougher than an ordering temperature, and can have the wrong sign where couplings compete.", "With the same couplings, quantum spins S would have mean-field and Curie–Weiss temperatures (S + 1)/S times as large as these classical ones.", "With a U the couplings and magnons may still be too strong. Classical spins order too low, which can hide that in the temperature.", "The remaining notes are on the crystal's structure and ground state.", "In our tests on five chlorides and bromides, the gap in r²SCAN with a U was up to 1.5 eV too narrow. We have tested no fluoride, whose gap may be several eV too narrow.", "r²SCAN+U can choose the wrong magnetic order, or give one to a crystal that really has none."], "caution": "Some of these results are doubtful; see the notes after them.", "structure": {"cell": {"a": 3.951, "b": 14.292, "c": 5.778}, "sites": [["Sr", "4a", 0, 0.1589, 0], ["Cu", "4a", 0, 0.4159, 0.0569], ["F", "4a", 0, 0.0807, 0.5897], ["F", "4a", 0, 0.3037, 0.2369], ["F", "4a", 0, 0.3263, 0.7628], ["F", "4a", 0, 0.4642, 0.4306]], "relaxed_in": "r²SCAN+U (U = 3 eV on Cu)", "starting_structure": "a calculated one from the Open Quantum Materials Database"}, "values": {"neel_temperature_K": null}, "ground_state": {"method": "r²SCAN+U", "program": "dft", "energy_above_hull_meV_per_atom": 35, "magnetic_order": "antiferromagnetic"}, "notes_on_the_results": {"notes": ["Without a U, this fit gave KCuF₃ five times its measured temperature, so with spins on Cu none of the figures below is given as a value.", "They are fitted to E = −Σ J e·e over pairs of unit vectors, so a positive J favours parallel spins. There are 7 couplings, out to 7.4 Å, which take in those of longer bonds. Of the couplings, 3 are too small to tell from none, and taken as none. The fit misses the energies by 0.01 meV per spin, where those energies span 16 meV per spin. The spins are Cu 1.0 μB, by the orders' net moments.", "The chief couplings in meV, each with the first atom's number of such neighbours and how their spins lie: Cu–Cu +0.27 (2 at 3.76 Å, parallel), −7.87 (2 at 3.95 Å, opposed), −0.01 (4 at 5.45 Å, opposed), 0.00 (4 at 5.89 Å, half opposed).", "All of one atom's couplings add up to: Cu +16.3 meV. In such a sum each counts as positive where it favours this order. In the model, parallel spins lie 16 meV per spin above this order, with the structure held.", "In the model this order is stable against every small turn, so no spiral, canting or other order lies lower.", "In a classical Monte Carlo (UppASD) it orders at 10 K, against 63 K in mean field. In one direction its order has next to no stiffness, since its layers or chains are hardly coupled or since couplings cancel, and a lone layer or chain of such spins never quite orders. So the Monte Carlo's figure is only an estimate: the temperature at which the order spreads across the finite sample that was simulated, or across one of its layers. Whether and where the real crystal orders would depend on its anisotropy and on quantum fluctuations, which are left out. The Curie–Weiss temperature is −59 K for these classical spins.", "Magnons, by UppASD's linear spin-wave theory without anisotropy: their band is 34 meV wide, and long waves travel at 19 km/s in the fastest direction. The long waves' speed in the slowest direction couldn't be settled.", "The remaining notes are on the crystal's structure and ground state.", "The crystal's relaxation moved far from the starting structure.", "The crystal lies 35 meV per atom above another structure of this formula, a measured one (COD 1534089) in space group I4/mcm."]}, "run_times": {"this_property": ["r²SCAN+U single point, 8 runs (24 atoms, spin-polarised): from 13 s (36 k-points) to 20 s (30 k-points) on 16 vCPUs (AMD EPYC), summing to 2.1 min.", "r²SCAN+U single point, 8 runs (spin-polarised): from 17 s (12 atoms, 60 k-points) to 57 s (24 atoms, 30 k-points) on 4 vCPUs, summing to 5.0 min.", "UppASD, classical Heisenberg Monte Carlo temperature scan with the model's ground state and spin waves (4 spins and 24 couplings per cell, supercells of some thousands of spins): 47 s on 16 vCPUs (AMD EPYC).", "Together these used 66 vCPU-minutes."]}}